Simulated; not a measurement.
{"formula": "ZrTa3Ga2", "space_group": "Fmm2", "property": "relaxed structure and formation energy", "method": {"name": "r²SCAN", "program": "dft", "known_error": "On alloys and other crystals with few anions or none in our tests, it missed measured formation enthalpies by 0.05 eV per atom and volumes by 1.5% on average. Its competing phases and elements may have used any of our builds. Put on one zero, their energies agreed within 0.13 meV per atom in nine of ten, but about one magnetic run in fifty ended in another state."}, "notes": ["A learned potential took the relaxation's first steps, and DFT finished it. No distortion of lower symmetry was looked for, except any that an order of spins or orbitals brings, so the crystal may be unstable against one.", "The values with spin–orbit coupling rest on a further run, with no atom moved. All the others leave it out.", "The hull is built from a list of measured and predicted phases of these elements, in the same method. Most of those were relaxed by a learned potential and then loosely by DFT, which in a few left the potential's cell as it was.", "In our tests the cohesive energies of 22 transition metals missed by 0.4 eV per atom on average, and a compound carries its elements' errors in proportion.", "The states at the Fermi level are averaged over about 0.1 eV.", "A label such as Ta1 counts that element's sites, in the structure's order.", "The formation energy is relative to ω-Zr (lower in r²SCAN than its usual form), bcc Ta and α-Ga.", "Our list of phases has no other structure of this formula, so none was compared."], "structure": {"cell": {"a": 5.166, "b": 9.073, "c": 8.949}, "sites": [["Zr", "4a", 0, 0, 0], ["Ta", "4a", 0, 0, 0.3134], ["Ta", "8c", 0, 0.1544, 0.653], ["Ga", "8b", 0.25, 0.25, 0.4012]], "relaxed_in": "r²SCAN", "before_relaxation": {"source": "a calculated one from the Open Quantum Materials Database", "space_group": "Fmm2", "cell": {"a": 5.186, "b": 9.101, "c": 9}, "sites": [["Zr", "4a", 0, 0, 0], ["Ta", "4a", 0, 0, 0.312], ["Ta", "8c", 0, 0.1544, 0.6549], ["Ga", "8b", 0.25, 0.25, 0.4031]]}}, "values": {"formation_energy_eV_per_atom": -0.354, "energy_above_hull_meV_per_atom": 48, "cohesive_energy_eV_per_atom": 6.23, "band_gap_eV": 0.0, "states_at_fermi_level_per_eV_per_atom": 0.51, "unenhanced_sommerfeld_coefficient_mJ_per_K2_per_mol_of_atoms": 1.2, "density_g_per_cm3": 12.25, "volume_Å3_per_atom": 17.48, "magnetic_order": "none", "formation_energy_with_spin_orbit_eV_per_atom": -0.357, "band_gap_with_spin_orbit_eV": 0.0, "states_at_fermi_level_with_spin_orbit_per_eV_per_atom": 0.52, "dimensions_of_bonding": 3, "is_polar": true, "nearest_neighbours_Å": {"Ga–Ga": 2.58, "Ta–Ga": 2.71, "Zr–Ga": 2.76}, "neighbours": {"Zr": "4 Ga at 2.76 Å and 11 Ta at 2.80 to 3.42 Å", "Ta1": "4 Ga at 2.73 Å, 3 Zr (1 at 2.80 and 2 at 3.08 Å) and 8 Ta (4 at 3.27, 2 at 3.35 and 2 at 3.45 Å)", "Ta2": "4 Ga (2 at 2.71 and 2 at 2.74 Å), 7 Ta at 2.80 to 3.45 Å and 4 Zr (2 at 3.24, 1 at 3.41 and 1 at 3.42 Å)", "Ga": "2 Ga at 2.58 Å, 6 Ta (2 at 2.71, 2 at 2.73 and 2 at 2.74 Å) and 2 Zr at 2.76 Å"}, "lowest_mixture_of_other_formulas": [{"formula": "Zr2Ta3Ga4", "space_group": "P2_1/c", "share_of_atoms": 0.75, "formation_energy_eV_per_atom": -0.532, "structure_is_by_analogy": true}, {"formula": "Ta", "space_group": "P-42_1m", "share_of_atoms": 0.25, "formation_energy_eV_per_atom": -0.01, "lies_below_the_elements_reference": true, "structure_is_from": "the Materials Project"}], "energy_above_that_mixture_meV_per_atom": 48}, "notes_on_the_results": {"notes": ["No lower state came from starting with parallel spins."]}, "run_times": {"relaxation_and_ground_state": ["The learned potential PET-MAD, first guess at the structure, which DFT may not use (6 atoms): 10 s on 4 vCPUs (AMD EPYC).", "r²SCAN single point, 5 runs (6 atoms): from 13 s (7×7×7 k-mesh, light settings) to 29 s (864 k-points) on 4 vCPUs (Intel Xeon), summing to 1.8 min.", "r²SCAN relaxation (6 atoms, 320 k-points, 6 steps): 26 s on 4 vCPUs (Intel Xeon).", "r²SCAN single point with band energies (6 atoms, 8×8×8 k-mesh, bands at 367 k-points): 15 s on 16 vCPUs (Intel Xeon).", "r²SCAN single point with density of states (6 atoms, 6×6×6 k-mesh, 12×12×12 k-mesh for the density of states): 23 s on 4 vCPUs (Intel Xeon).", "r²SCAN+SOC single point with density of states (6 atoms, 6×6×6 k-mesh, 12×12×12 k-mesh for the density of states): 27 s on 16 vCPUs (Intel Xeon).", "Together these used 22 vCPU-minutes."]}}